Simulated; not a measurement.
{"defect": "interstitial N", "place": "1.3 Å from the electrode's outer plane at interface 1", "stack": "amorphous SiO₂ between W(110) electrodes with 1.8 more O per nm²", "series": ["Interstitial N, in a stack of amorphous SiO₂ between W(110) electrodes with 1.8 more O per nm², by its depth", "Interstitials at interface 1, in a stack of amorphous SiO₂ between W(110) electrodes with 1.8 more O per nm², by the element", "Interstitial N at the interface, for amorphous SiO₂ between electrodes, by the electrode"], "model": "The clean cell has 210 atoms and an area of 114 Å², with sides of 10.4 and 11.0 Å. It repeats the electrode and the oxide with no vacuum, so it's a shorted capacitor with two interfaces, whose outer planes of metal are 19.6 Å apart. The electrode is 5 atomic planes of bcc W(110). It has r²SCAN's lattice. The oxide has 2 O atoms beyond its formula for each interface. The learned potential PET-MAD melted the oxide and cooled it over 19 ps to its bulk's density, with springs that kept the electrode whole, the silica fully bonded and the layers from mixing. r²SCAN took the lowest of 2 such stacks, tried 28 local disturbances on it (none of the last round lowered it by over 0.06 eV), and relaxed its atoms and period. It is one model, and a real interface has many structures. A barrier comes from a straight line through the oxide's inner potentials, extended towards the metal, though in a glass they can bend. ", "method": "Plane-wave PAW DFT, with waves that fade out about a cutoff of 510 eV and end at 561, a shifted 2×2×1 k-mesh and 0.2 eV of Gaussian smearing, extrapolated to none. The meta-GGA r²SCAN relaxed all the atoms. The screened hybrid HSE06, the meta-GGA LAK and the GGA PBEsol are single points on its structures. Each functional's last run had a search for lower electronic states, and a free spin unless a note says otherwise. A hybrid gives the oxide the widest gap of these, and is the least suited to the metal. The learned potential PET-MAD tried it in 14 voids of this region, and relaxed 29 more starts around the best. r²SCAN relaxed 5 of the resulting forms. Before r²SCAN's lowest form was chosen, another learned potential relaxed 64 distortions of the best so far, and r²SCAN relaxed 3 of the new forms that it gave. The lattice is the clean stack's. Every formation energy includes r²SCAN's step to a 4×4×1 mesh, which is −0.02 eV. The oxide's band edges are its bulk's in the same functional, lined up by the potential at its inner atoms. A glass's lie in the tails of its bands. The cell is neutral, so any charge on the defect comes from the electrodes, whose Fermi level sets it. Every value is for this cell's 8.8 × 10¹³ defects per cm², with no correction to a lone defect. Inside the oxide that density favours smaller charges, lowers a positive defect's levels and raises a negative one's. No value has vibrations or temperature.", "known_errors": "Against 10 measured barriers for electrons, in stacks with stoichiometric interfaces, HSE06 was 1.34 eV off on average (42% of their size), mostly too low. That failed our check, as it did no better between like cases than predicting no change. Against 8 measured barriers for electrons, in stacks with oxidised interfaces, HSE06 was 0.80 eV off on average (25% of their size), mostly too low. That failed our check, as it did no better between like cases than predicting no change. A defect's shift of the barrier had the measured sign in 9 of 9 cases in HSE06, as a median over sites, though 7 of those medians were under 0.1 eV. No formation energy or size of a shift was checked. Where this model's barriers differ from a real gate's, a defect inside the oxide can take another charge there, and its energy differs by about its charge times that. In r²SCAN, doubling the cell's area (at one k-point) lowered the formation energies of charged defects inside the oxide by 0.07 to 0.21 eV in HfO₂ (four cases, averaging 3.5% of their mean size) and by 0.4 to 0.5 eV in SiO₂ (three, 23%). It moved two in amorphous Al₂O₃ by −0.1 and +0.7 eV, the second of which had rebuilt the small cell's glass, and two at an interface by up to 0.06 eV. A harder search, from other random starts, agreed within 0.02 eV in 22 of 23 sampled cases, and lowered one O vacancy in a glass by 1.4 eV (23%). Both used only PET-MAD. Further starts from another learned potential lowered 5 of 50 cases by over 0.1 eV, by a median of 0.4 eV (19%) and up to 4.8, and the method says whether this case had those. No search annealed, so a lower form can still be missed, above all in a glass.", "conventions": "A formation energy exchanges atoms with N₂ molecules. Edges and peaks count from the Fermi level, and the near atoms' places from the defect, with z rising through the oxide from interface 1 to 2. The barrier runs from the Fermi level to the oxide's conduction edge. The bands' shift fades towards a far electrode because the two are shorted. The barrier's shift follows that of the bands back to the nearer interface, and a positive one raises the electrode's effective work function. A peak is one in the density of Kohn–Sham states on the oxide's atoms near the defect, between −5 and +2.8 eV, and isn't a charge transition level. An orbital of both spins that lay wholly on those atoms would count as two states.", "formation_energy_eV": {"HSE06": -1.56, "LAK": -1.54, "r²SCAN": -1.71, "PBEsol": -1.77}, "electron_barrier_of_the_clean_interface_eV": {"HSE06": 2.82, "LAK": 2.27, "r²SCAN": 2.51, "PBEsol": 2.14}, "shift_of_that_barrier_eV": {"HSE06": 0.18, "LAK": 0.15, "r²SCAN": 0.15, "PBEsol": 0.14}, "agreement_of_the_functionals": {"formation_energy": "the same sign in all, with a spread of 0.23 eV, or 14% of its mean size", "shift_of_the_barrier": "the same sign in all, with a spread of 0.04 eV, or 26% of its mean size"}, "relaxed_structure": {"r²SCAN": {"bonds_angstrom": {"N211": {"Si113": 1.75, "W76": 2.05, "W80": 2.08, "W65": 2.26}}, "broken_bonds_angstrom": {"W66–O191": 3.33, "W71–O155": 3.43, "W76–Si113": 3.2}, "largest_move_of_a_host_atom_angstrom": {"within 5 Å": 1.06, "beyond": 0.8}, "near_atoms_angstrom": {"N211": [0.0, 0.0, 0.0], "Si113": [-0.97, -1.13, 0.92], "W76": [-1.05, 1.16, -1.32], "W80": [1.65, 0.19, -1.26], "W65": [-0.67, -1.64, -1.4], "O204": [0.03, -2.09, 1.78], "O95": [-0.19, 2.8, 0.15], "O191": [-2.25, -0.56, 1.71], "O146": [2.49, 1.95, 0.06], "Si143": [0.88, -3.06, 0.66], "W71": [2.05, -2.39, -1.47], "Si197": [-0.07, 3.19, 1.76], "O207": [-1.04, 2.28, 2.67], "W49": [0.55, -0.61, -3.6], "W66": [-3.27, -1.0, -1.44], "W79": [1.42, 3.16, -1.35], "Si107": [2.81, 2.26, 1.66]}}}, "other_minima_without_the_electronic_search": {"r²SCAN": [{"eV_higher": 0.05, "bonded_to": "three W"}, {"eV_higher": 0.13, "bonded_to": "three W"}, {"eV_higher": 0.28, "bonded_to": "three W and one Si"}, {"eV_higher": 0.51, "bonded_to": "three W"}]}, "electrons": {"HSE06": {"oxide_edges_nearest_the_defect_in_the_clean_stack_eV": {"valence": -4.65, "conduction": 2.82}, "those_edges_as_the_layer_of_defects_shifts_them_eV": {"valence": -4.56, "conduction": 2.91}, "peaks_that_it_adds_in_that_gap": "none found", "bader_electrons_gained_by_the_electrode": -0.53, "bader_charges": {"N211": -1.76, "Si113": 2.59, "W76": 0.5, "W80": 0.54, "W65": 0.17}, "their_changes_from_the_clean_stack": {"Si113": 1.23, "W76": 0.31, "W80": 0.34, "W65": 0.15}, "spin_on_the_near_atoms_muB": 0.0, "shift_of_the_oxide's_bands_eV_by_distance_from_that_interface": {"4 Å": 0.07, "7 Å": 0.11, "10 Å": 0.11, "13 Å": 0.04, "15 Å": 0.03}}, "LAK": {"oxide_edges_nearest_the_defect_in_the_clean_stack_eV": {"valence": -3.95, "conduction": 2.27}, "those_edges_as_the_layer_of_defects_shifts_them_eV": {"valence": -3.88, "conduction": 2.34}, "peaks_that_it_adds_in_that_gap": [{"eV": -3.71, "state": "filled", "states_on_the_near_atoms": 0.7, "mostly_on": ["N211", "O204"]}], "bader_electrons_gained_by_the_electrode": -0.53, "bader_charges": {"N211": -1.82, "Si113": 2.6, "W76": 0.51, "W80": 0.55, "W65": 0.22}, "their_changes_from_the_clean_stack": {"Si113": 1.31, "W76": 0.29, "W80": 0.35, "W65": 0.13}, "spin_on_the_near_atoms_muB": 0.0, "shift_of_the_oxide's_bands_eV_by_distance_from_that_interface": {"4 Å": 0.05, "7 Å": 0.09, "10 Å": 0.1, "13 Å": 0.04, "15 Å": 0.02}}, "r²SCAN": {"oxide_edges_nearest_the_defect_in_the_clean_stack_eV": {"valence": -3.85, "conduction": 2.51}, "those_edges_as_the_layer_of_defects_shifts_them_eV": {"valence": -3.78, "conduction": 2.58}, "peaks_that_it_adds_in_that_gap": [{"eV": -3.62, "state": "filled", "states_on_the_near_atoms": 0.6, "mostly_on": ["N211", "O204"]}], "bader_electrons_gained_by_the_electrode": -0.53, "bader_charges": {"N211": -1.75, "Si113": 2.59, "W76": 0.49, "W80": 0.53, "W65": 0.18}, "their_changes_from_the_clean_stack": {"Si113": 1.24, "W76": 0.3, "W80": 0.35, "W65": 0.15}, "spin_on_the_near_atoms_muB": 0.0, "shift_of_the_oxide's_bands_eV_by_distance_from_that_interface": {"4 Å": 0.05, "7 Å": 0.09, "10 Å": 0.1, "13 Å": 0.04, "15 Å": 0.02}}, "PBEsol": {"oxide_edges_nearest_the_defect_in_the_clean_stack_eV": {"valence": -3.49, "conduction": 2.14}, "those_edges_as_the_layer_of_defects_shifts_them_eV": {"valence": -3.43, "conduction": 2.2}, "peaks_that_it_adds_in_that_gap": "none found", "bader_electrons_gained_by_the_electrode": -0.51, "bader_charges": {"N211": -1.67, "Si113": 2.51, "W76": 0.48, "W80": 0.52, "W65": 0.14}, "their_changes_from_the_clean_stack": {"Si113": 1.16, "W76": 0.32, "W80": 0.34, "W65": 0.16}, "spin_on_the_near_atoms_muB": 0.0, "shift_of_the_oxide's_bands_eV_by_distance_from_that_interface": {"4 Å": 0.05, "7 Å": 0.08, "10 Å": 0.09, "13 Å": 0.03, "15 Å": 0.02}}}, "run_times": ["survey of an interstitial's places with the learned potential PET-MAD (211 atoms): 163 s on 16 vCPUs (AMD EPYC).", "search of the defect's forms with the learned potential PET-MAD (211 atoms): 288 s on 16 vCPUs (AMD EPYC).", "relaxation with r²SCAN, 10 runs (210 to 211 atoms): 64 to 913 s each on 16 vCPUs (AMD EPYC, AMD EPYC 9755, Intel Xeon, Intel Xeon 6975P-C).", "single point with r²SCAN, 4 runs (210 to 211 atoms): 213 to 985 s each on 32 vCPUs (AMD EPYC, AMD EPYC 9755).", "relaxations with a learned potential, and not DFT (211 atoms): 12 s on one shared H100.", "single point with HSE06 (210 atoms): 126 s on one H200.", "single point with HSE06 (211 atoms): 8,197 s on 60 vCPUs (Intel Xeon).", "single point with LAK, 2 runs (210 to 211 atoms): 445 to 1,386 s each on 32 vCPUs (AMD EPYC, AMD EPYC 9755).", "single point with PBEsol, 2 runs (210 to 211 atoms): 182 to 575 s each on 32 vCPUs (AMD EPYC, AMD EPYC 9755)."]}